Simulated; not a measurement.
{"formula": "SrAg2ScF8", "space_group": "P-1", "property": "magnetic ordering temperature, exchange couplings and magnons", "method": {"name": "r²SCAN fit to collinear orders' energies, with a classical Monte Carlo", "program": "The DFT code and UppASD 6.0.2", "known_error": "Our tests had too few crystals with such spins to give its error."}, "notes": ["These values belong to the calculated collinear order, which may well not be the real one, and another order would have others.", "The couplings are from the energies of collinear orders, with the relaxed crystal held. 22 runs were made, in cells of up to 24 atoms. The k-meshes have 60 to 112 points.", "The Curie–Weiss temperature is much rougher than an ordering temperature, and can have the wrong sign where couplings compete.", "A coupling's neighbours are the number of such pairs that an atom of its first site has, on average.", "With the same couplings, quantum spins S would have mean-field and Curie–Weiss temperatures (S + 1)/S times as large as these classical ones.", "The remaining notes are on the crystal's structure and ground state.", "r²SCAN can choose the wrong magnetic order, or give one to a crystal that really has none."], "caution": "Some of these results are doubtful; see the notes after them.", "values": {"neel_temperature_K": null, "mean_field_temperature_K": null, "curie_weiss_temperature_K": 224, "model_keeps_the_order": null, "magnon_bandwidth_meV": null, "mean_spins_with_what_they_induce_μB": {"Ag": 0.5}, "chief_couplings": [{"pair": "Ag–Ag", "distance_Å": 3.58, "neighbours": 1, "spins": "parallel", "J_meV": 8.3}, {"pair": "Ag–Ag", "distance_Å": 3.75, "neighbours": 1, "spins": "parallel", "J_meV": 58.2}, {"pair": "Ag–Ag", "distance_Å": 6.43, "neighbours": 1, "spins": "opposed", "J_meV": -0.48}, {"pair": "Ag–Ag", "distance_Å": 6.55, "neighbours": 1, "spins": "opposed", "J_meV": -0.35}, {"pair": "Ag–Ag", "distance_Å": 7.32, "neighbours": 2, "spins": "parallel", "J_meV": -4.0}]}, "structure": {"cell": {"a": 4.282, "b": 5.443, "c": 7.325, "alpha": 91.36, "beta": 89.89, "gamma": 95.05}, "sites": [["Ag", "2i", 0.4892, 0.4977, 0.744], ["Sr", "1a", 0, 0, 0], ["Sc", "1b", 0, 0, 0.5], ["F", "2i", 0.0722, 0.7738, 0.2818], ["F", "2i", 0.0707, 0.7727, 0.7096], ["F", "2i", 0.4171, 0.2258, 0.5052], ["F", "2i", 0.4967, 0.2609, 0.0057]], "relaxed_in": "r²SCAN", "starting_structure": "a calculated one from the Alexandria database"}, "ground_state": {"method": "r²SCAN", "program": "dft", "energy_above_hull_meV_per_atom": 63, "magnetic_order": "antiferromagnetic", "kind_of_order_is_decided_in_this_method": false}, "notes_on_the_results": {"notes": ["They are fitted to E = −Σ J e·e over pairs of unit vectors, so a positive J favours parallel spins. There are 11 couplings, out to 7.4 Å, which take in those of longer bonds. Of the couplings, 6 are too small to tell from none, and taken as none. The fit has no separate term for 5 bonds within that reach, the shortest at 5.64 Å, so their couplings are either missing or taken in by others. The fit misses the energies by 0.30 meV per spin, where those energies span 68 meV per spin. Divalent silver is like divalent copper, for which KCuF₃ came out over four times too warm, and it has hardly been tested here.", "All of one atom's couplings add up to: Ag +59.5 meV. In such a sum each counts as positive where it favours this order. In the model, parallel spins lie 0.83 meV per spin above this order, with the structure held.", "Cooled in UppASD, the model ends in a spiral or canted state, 0.07 meV per spin below this order. That gain is 0.2% of the cooled state's energy. In that state the Ag–Ag pairs at 3.58 Å that are parallel in this order have a mean cosine of +0.60, and the Ag–Ag pairs at 7.32 Å that are parallel in this order have a mean cosine of +0.50. The gain is under twice what the fit misses its own energies by, so it doesn't show which state is really lower.", "In a classical Monte Carlo (UppASD) it is disordered even at a twenty-fifth of the 231 K of mean field, so no ordering temperature or magnons are given. Its couplings of over a twentieth of the strongest join the spins only into chains.", "The remaining notes are on the crystal's structure and ground state.", "The magnetic order is undecided, since the lowest states are too close to rank with confidence.", "The gap depends on the order: in r²SCAN and on the same k-points, another state, with a net moment of 1.0 μB per formula unit, has a gap that is 0.11 eV narrower.", "Without a U, the gap in r²SCAN of a compound with moments on an open d shell can be several times too narrow."]}, "run_times": {"this_property": ["r²SCAN single point, 22 runs (spin-polarised): from 10 s (12 atoms, 112 k-points) to 26 s (24 atoms, 60 k-points) on 16 vCPUs (AMD EPYC), summing to 6.5 min.", "UppASD, classical Heisenberg Monte Carlo temperature scan with the model's ground state (4 spins and 12 couplings per cell, supercells of some thousands of spins): 40 s on 16 vCPUs (AMD EPYC).", "Together these used 1.9 vCPU-hours."]}}